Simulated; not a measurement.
{"formula": "CuAl5Te8", "space_group": "P-42m", "property": "orbital make-up of the electronic states", "method": {"name": "r²SCAN+rVV10, with Löwdin's projections of the states", "program": "our DFT code", "known_error": "In our tests on 61 crystals, our DFT code and VASP agreed within 0.05 eV on a centre and 1 point on a share nine times in ten, but another choice of orbitals often changes a share by 10 to 60% of itself, and typically moves a centre by 0.1 eV, or by 0.3 for an early metal's d and 0.7 for a metal's p."}, "notes": ["Our DFT code projects the states on free atoms' orbitals, made orthogonal by Löwdin's method, and our own script averages over energy, so counts and shares are approximate.", "A shell's centre is the mean energy of the middle 80% of its filled states, over all its element's atoms, and its marks are the means around their 10% and 90% points. Its count includes its share of the bonds, so a formally empty shell has one too.", "Energies are from the valence-band top, and states are counted down to −12 eV, or −17 for Al 3p, Te 5s and Te 5p. A shell may have gaps between its marks, so its centre is a mean and needn't be a level. Weight in a distant band can pull a mark far out, and the centre too.", "The shares of the highest filled and the lowest empty state are means over any states that are degenerate with them. Those within 0.3 eV can differ, since a flatter band nearby can outweigh that state.", "These states are calculated without spin–orbit coupling, which would split Te 5p.", "The remaining notes are on the crystal's structure and ground state.", "r²SCAN+rVV10 puts Cu's and Ag's filled d levels too high, so such a compound's gap is typically 0.6 to 1.1 eV too narrow, and can close."], "caution": "Some of these results are doubtful; see the notes after them.", "structure": {"cell": {"a": 5.917, "c": 12.037}, "sites": [["Cu", "1a", 0, 0, 0], ["Al", "1b", 0.5, 0.5, 0.5], ["Al", "4m", 0, 0.5, 0.2441], ["Te", "4n", 0.2338, 0.2338, 0.3831], ["Te", "4n", 0.2593, 0.2593, 0.8839]], "relaxed_in": "r²SCAN+rVV10", "starting_structure": "a calculated one, made by putting other elements into a structure from the Materials Project or the Crystallography Open Database and relaxing it with the learned potential PET-OMat"}, "values": {"filled_shells": {"Cu 3d": {"electrons_per_atom": 9.8, "centre_eV": -1.75, "lower_mark_eV": -2.9, "upper_mark_eV": -0.6}, "Al 3p": {"electrons_per_atom": 1.8, "centre_eV": null, "lower_mark_eV": null, "upper_mark_eV": -2.0}, "Te 5s": {"electrons_per_atom": 1.7, "centre_eV": -11.54, "lower_mark_eV": -12.4, "upper_mark_eV": -7.3}, "Te 5p": {"electrons_per_atom": 4.4, "centre_eV": -3.04, "lower_mark_eV": -5.6, "upper_mark_eV": -1.0}}, "shares_within_0.3_eV_of_the_valence_band_top_percent": {"Te 5p": 69, "Cu 3d": 23, "Al 3p": 4, "the rest": 3}, "shares_within_0.3_eV_of_the_conduction_band_bottom_percent": {"Te 5p": 28, "Al 3p": 21, "Te 5s": 4, "Cu 3d": 2, "the rest": 46}, "shares_of_the_highest_filled_state_percent": {"Te 5p": 75, "Cu 3d": 21, "the rest": 3}, "shares_of_the_lowest_empty_state_percent": {"Te 5p": 37, "Cu 3d": 2, "Al 3p": 2, "the rest": 58}}, "ground_state": {"method": "r²SCAN+rVV10", "program": "our DFT code", "energy_above_hull_meV_per_atom": 8, "magnetic_order": "none"}, "notes_on_the_results": {"notes": ["Part of Al 3p lies far down, among the s bands, which pull its lower mark down to −11.8 eV, and can pull its centre too, which comes out at −5.28 eV, so neither is given as a value.", "The rest of the states lies in shells that aren't named, such as most elements' outer s, or in no orbital, as between the atoms. At the conduction-band bottom it is so large that the named shells are a poor description. Most metals' empty p shells aren't projected on, so their neighbours' counts and shares take in part of that weight.", "The remaining notes are on the crystal's structure and ground state.", "The crystal lies 8 meV per atom above another structure of this formula, one built by analogy with a form of CuIn₅Te₈, in space group C2."]}, "run_times": {"this_property": ["Our DFT code, r²SCAN+rVV10 single point with density of states (14 atoms, 75 k-points, 500-point k-mesh for the density of states): 39 s on 16 vCPUs (AMD EPYC)."]}}